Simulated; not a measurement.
{"formula": "AuInTe2", "space_group": "I-42m", "property": "electronic permittivity and Born charges", "method": {"name": "HSE06 perturbation theory, with the ions held, on the structure from r²SCAN+rVV10", "program": "dft", "known_error": "In our tests of HSE06 on 19 crystals without moments, the electronic permittivity was typically 2% from the measured one, and at worst 35% too low."}, "notes": ["The indices and the reflectance, at normal incidence, hold well below the gap and above the vibrations, and the polarisability is by Clausius and Mossotti's relation. A single permittivity is a mean over directions, and the single index and the reflectance follow from the mean electronic permittivity. The principal indices are listed lowest first, and the birefringence is their spread.", "Tensors have x along a and y in the plane of a and b, and a Born tensor is that of the atom at its site's listed position, with a row for each direction of the field.", "The structure's stability wasn't tested in HSE06.", "The values leave out spin–orbit coupling.", "The remaining notes are on the crystal's structure and ground state.", "The gap in r²SCAN+rVV10 is typically 20 to 30% too narrow, by our tests."], "caution": "Some of these results are doubtful; see the notes after them.", "values": {"electronic_permittivity": 8.13, "refractive_index": 2.85, "principal_refractive_indices": [2.729, 2.911, 2.911], "birefringence": 0.182, "reflectance_below_the_gap": 0.231, "electronic_polarisability_Å3_per_formula_unit": 22.4, "electronic_permittivity_tensor": [[8.47, 0, 0], [0, 8.47, 0], [0, 0, 7.45]], "born_charges_e": [{"site": "Au", "mean": 0.37, "tensor": [[0.35, -0.44, 0], [-0.44, 0.35, 0], [0, 0, 0.41]]}, {"site": "In", "mean": 2.65, "tensor": [[2.96, -0.63, 0], [0.63, 2.96, 0], [0, 0, 2.02]]}, {"site": "Te", "mean": -1.51, "tensor": [[-1.66, 0.67, -0.19], [0.67, -1.66, -0.19], [0.03, 0.03, -1.21]]}]}, "measured": ["Measured on AuInTe2 (chalcopyrite, I-42d): refractive index 3.3 (film, at 650 nm).", "Measured on AuInTe2 (amorphous): refractive index 3.8 (film, at 650 nm)."], "structure": {"cell": {"a": 6.231, "c": 13.747}, "sites": [["Au", "4e", 0, 0, 0.1033], ["In", "4d", 0, 0.5, 0.25], ["Te", "8i", 0.2084, 0.2084, 0.3784]], "relaxed_in": "r²SCAN+rVV10", "starting_structure": "a calculated one from the Open Quantum Materials Database"}, "ground_state": {"method": "r²SCAN+rVV10", "program": "dft", "energy_above_hull_meV_per_atom": 8, "magnetic_order": "none"}, "notes_on_the_results": {"notes": ["Those differ slightly, which adds to the error of any difference between the runs, and can by itself fail a check.", "The field's first k-mesh was too coarse, so HSE06's response is from a finer one.", "Where the gap without exact exchange is narrow or closed, as it is here, HSE06's electronic permittivity can be far off."]}, "run_times": {"this_property": ["HSE06 single point (8 atoms, 32 k-points): 19 s on 16 vCPUs (AMD EPYC).", "HSE06 DFPT permittivity and Born charges with their ground state (8 atoms, 32 k-points): 10 min on 32 vCPUs (AMD EPYC).", "r²SCAN DFPT permittivity and Born charges with their ground state (8 atoms, 32 k-points): 3.3 min on 4 vCPUs (AMD EPYC).", "r²SCAN DFPT permittivity and Born charges with their ground state (8 atoms, 75 k-points, further k-points of its own for the field's response): 21 s on 16 vCPUs (AMD EPYC).", "HSE06 DFPT permittivity and Born charges with their ground state (8 atoms, 147 k-points, further k-points of its own for the field's response): 4.4 min on 32 vCPUs (AMD EPYC).", "Together these used 8.0 vCPU-hours."]}}